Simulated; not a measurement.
{"formula": "EuTa2O6", "space_group": "Pnma", "property": "relaxed structure and formation energy", "method": {"name": "r²SCAN", "program": "dft", "known_error": "On oxides and halides in our tests, it missed measured formation enthalpies by 0.07 eV per atom and volumes by 1% on average. Its competing phases and elements may have used any of our builds. Put on one zero, their energies agreed within 0.13 meV per atom in nine of ten, but about one magnetic run in fifty ended in another state."}, "notes": ["A learned potential took the relaxation's first steps, and DFT finished it. No distortion of lower symmetry was looked for, except any that an order of spins or orbitals brings, so the crystal may be unstable against one.", "The values with spin–orbit coupling rest on a further run, with no atom moved and the spins started along c. All the others leave it out.", "The hull is built from a list of measured and predicted phases of these elements, in the same method. Most of those were relaxed by a learned potential and then loosely by DFT, which in a few left the potential's cell as it was.", "In our tests the cohesive energies of 22 transition metals missed by 0.4 eV per atom on average, and a compound carries its elements' errors in proportion.", "A label such as O1 counts that element's sites, in the structure's order.", "The formation energy is relative to distorted bcc Eu (antiferromagnetic in r²SCAN), bcc Ta and O₂ molecules.", "r²SCAN can make the volume of a compound of divalent Eu 5% too small.", "Its band edges weren't searched for again with spin–orbit coupling, so its gap with that may be too wide. Its two gaps alone don't show whether spin–orbit coupling has inverted the bands.", "r²SCAN can choose the wrong magnetic order, or give one to a crystal that really has none."], "values": {"formation_energy_eV_per_atom": -3.284, "energy_above_hull_meV_per_atom": 0, "cohesive_energy_eV_per_atom": 7.19, "band_gap_eV": 0.12, "gap_is_direct": false, "least_direct_gap_eV": 0.15, "density_g_per_cm3": 8.67, "volume_Å3_per_atom": 12.98, "magnetic_order": "antiferromagnetic", "kind_of_order_is_decided_in_this_method": true, "net_moment_μB_per_formula_unit": 0.0, "formation_energy_with_spin_orbit_eV_per_atom": -3.282, "band_gap_with_spin_orbit_eV": 0.08, "dimensions_of_bonding": 3, "is_polar": false, "nearest_neighbours_Å": {"Ta–O": 1.92, "Eu–O": 2.51}, "neighbours": {"Eu": "8 O at 2.51 to 2.60 Å [1 more O at 3.41 Å]", "Ta": "6 O at 1.92 to 2.12 Å [TaO₆ octahedron, uneven bonds, angles 78 to 100°]", "O1": "2 Ta at 1.99 Å (155° apart) and 1 Eu at 2.58 Å", "O2": "2 Ta at 1.97 Å (145° apart) and 1 Eu at 2.56 Å", "O3": "2 Ta at 1.97 and 2.12 Å (102° apart) and 2 Eu at 2.51 and 2.55 Å", "O4": "2 Ta at 1.92 and 2.01 Å (137° apart) and 1 Eu at 2.60 Å"}, "shortest_distances_of_other_pairs_Å": {"Ta–Ta": 3.18, "Eu–Ta": 3.53, "Eu–Eu": 3.96}, "lowest_mixture_of_other_formulas": [{"formula": "EuTa4O11", "space_group": "P6_322", "share_of_atoms": 0.593, "formation_energy_eV_per_atom": -3.213, "structure_is_by_analogy": true}, {"formula": "Eu2Ta2O7", "space_group": "Cmcm", "share_of_atoms": 0.407, "formation_energy_eV_per_atom": -3.303, "structure_is_from": "the Materials Project"}], "energy_above_that_mixture_meV_per_atom": -34}, "measured": ["Measured at an unlisted temperature: a = 11.020 Å, b = 7.640 Å and c = 5.610 Å (Zeitschrift für Kristallographie 211, 547, 1996; COD 9015926). The relaxed volume is 1.1% smaller. In the measured cell, the relaxed fractional coordinates put every atom within 0.05 Å of its measured place.", "Measured: volume 13.12 Å³/atom (diffraction)."], "structure": {"cell": {"a": 11.095, "b": 7.63, "c": 5.518}, "sites": [["Eu", "4c", 0.0425, 0.25, 0.0431], ["Ta", "8d", 0.1417, 0.5038, 0.54], ["O", "4c", 0.1458, 0.25, 0.4612], ["O", "4c", 0.3732, 0.25, 0.1428], ["O", "8d", 0.0238, 0.5373, 0.2774], ["O", "8d", 0.2122, 0.0518, 0.8665]], "relaxed_in": "r²SCAN", "before_relaxation": {"source": "a measured one from the Crystallography Open Database", "space_group": "Pnma", "cell": {"a": 11.02, "b": 7.64, "c": 5.61}, "sites": [["Eu", "4c", 0.0402, 0.25, 0.0387], ["Ta", "8d", 0.1424, 0.5041, 0.5377], ["O", "4c", 0.144, 0.25, 0.467], ["O", "4c", 0.372, 0.25, 0.143], ["O", "8d", 0.026, 0.535, 0.279], ["O", "8d", 0.214, 0.048, 0.861]]}}, "notes_on_the_results": {"notes": ["Through its 8 O, Eu shares edges with 2 Eu and 6 Ta, and corners with 4 Ta. Through its 6 O, Ta shares edges with 3 Eu and 1 Ta, and corners with 2 Eu and 4 Ta (Ta–O–Ta 137 to 155°).", "Another structure of this formula, one from the Materials Project in space group P4/mmm, lies 23 meV per atom above the crystal.", "The relaxed crystal is itself among the listed phases, one from the Materials Project, and the Materials Project or the COD lists a sample in its space group.", "The band gap is indirect, from a point near k = (0, 0.37, 0) to Γ. The least direct gap lies at Γ. r²SCAN puts europium's filled 4f states too high, so the real gap may be much wider than r²SCAN's. Here k is in the reciprocal axes of the conventional cell."]}, "run_times": {"relaxation_and_ground_state": ["The learned potential PET-OMat, first guess at the structure, which DFT may not use (36 atoms): 8 s on 4 vCPUs (AMD EPYC).", "r²SCAN single point, 20 runs (spin-polarised): from 16 s (36 atoms, 54 k-points, light settings) to 65 s (36 atoms, 210 k-points) on 16 vCPUs (AMD EPYC), summing to 10 min.", "r²SCAN relaxation (36 atoms, 96 k-points, spin-polarised, 5 steps): 40 s on 16 vCPUs (AMD EPYC).", "r²SCAN single point with band energies, 4 runs (36 atoms, spin-polarised): from 31 s (36 k-points, bands at 15 k-points) to 1.8 min (96 k-points, bands at 71 k-points) on 16 vCPUs (AMD EPYC), summing to 4.6 min.", "r²SCAN+SOC single point with band energies (36 atoms, 36 k-points, bands at 15 k-points): 2.1 min on 16 vCPUs (AMD EPYC).", "Together these used 4.7 vCPU-hours."]}}